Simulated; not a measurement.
{"formula": "Sc3Cu4Si4", "space_group": "Immm", "property": "relaxed structure and formation energy", "method": {"name": "r²SCAN", "program": "dft", "known_error": "On alloys and other crystals with few anions or none in our tests, it missed measured formation enthalpies by 0.05 eV per atom and volumes by 1.5% on average. Its competing phases and elements may have used any of our builds. Put on one zero, their energies agreed within 0.13 meV per atom in nine of ten, but about one magnetic run in fifty ended in another state."}, "notes": ["A learned potential took the relaxation's first steps, and DFT finished it. No distortion of lower symmetry was looked for, except any that an order of spins or orbitals brings, so the crystal may be unstable against one.", "The hull is built from a list of measured and predicted phases of these elements, in the same method. Most of those were relaxed by a learned potential and then loosely by DFT, which in a few left the potential's cell as it was.", "In our tests the cohesive energies of 22 transition metals missed by 0.4 eV per atom on average, and a compound carries its elements' errors in proportion.", "The states at the Fermi level are averaged over about 0.1 eV.", "A label such as Sc1 counts that element's sites, in the structure's order.", "A crystal with this formula and space group has been made, but this one began from another, predicted structure, and needn't have the same arrangement of atoms.", "The formation energy is relative to hcp Sc (ferromagnetic in r²SCAN, unlike the real metal; the moments lower that metal by about 40 meV per Sc atom), fcc Cu and diamond Si."], "structure": {"cell": {"a": 3.687, "b": 3.9, "c": 23.657}, "sites": [["Sc", "2a", 0, 0, 0], ["Sc", "4j", 0.5, 0, 0.3521], ["Cu", "4i", 0, 0, 0.2523], ["Cu", "4j", 0.5, 0, 0.0952], ["Si", "4i", 0, 0, 0.4511], ["Si", "4j", 0.5, 0, 0.1902]], "relaxed_in": "r²SCAN", "before_relaxation": {"source": "a calculated one from the Alexandria database", "space_group": "Immm", "cell": {"a": 3.667, "b": 3.942, "c": 23.898}, "sites": [["Sc", "2a", 0, 0, 0], ["Sc", "4j", 0.5, 0, 0.3524], ["Cu", "4i", 0, 0, 0.2529], ["Cu", "4j", 0.5, 0, 0.0948], ["Si", "4i", 0, 0, 0.4515], ["Si", "4j", 0.5, 0, 0.1898]]}}, "values": {"formation_energy_eV_per_atom": -0.582, "energy_above_hull_meV_per_atom": 70, "cohesive_energy_eV_per_atom": 4.79, "band_gap_eV": 0.0, "states_at_fermi_level_per_eV_per_atom": 0.39, "unenhanced_sommerfeld_coefficient_mJ_per_K2_per_mol_of_atoms": 0.92, "density_g_per_cm3": 4.9, "volume_Å3_per_atom": 15.46, "magnetic_order": "none", "dimensions_of_bonding": 3, "is_polar": false, "nearest_neighbours_Å": {"Cu–Si": 2.24, "Sc–Si": 2.86, "Sc–Cu": 2.91}, "neighbours": {"Sc1": "4 Cu at 2.91 Å, 8 Si at 2.92 Å and 2 Sc at 3.69 Å", "Sc2": "6 Si (4 at 2.86 and 2 at 2.98 Å), 8 Cu (4 at 2.96, 2 at 3.00 and 2 at 3.15 Å) and 2 Sc at 3.69 Å", "Cu1": "4 Si (2 at 2.36 and 2 at 2.38 Å), 4 Cu at 2.69 Å and 4 Sc (2 at 3.00 and 2 at 3.15 Å) [distorted cuboctahedron]", "Cu2": "3 Si (2 at 2.24 and 1 at 2.25 Å) and 6 Sc (2 at 2.91 and 4 at 2.96 Å)", "Si1": "2 Cu at 2.24 Å, 1 Si at 2.31 Å and 6 Sc (4 at 2.92 and 2 at 2.98 Å)", "Si2": "5 Cu (1 at 2.25, 2 at 2.36 and 2 at 2.38 Å) and 4 Sc at 2.86 Å"}, "lowest_mixture_of_other_formulas": [{"formula": "ScCuSi", "space_group": "P-62m", "share_of_atoms": 0.545, "formation_energy_eV_per_atom": -0.696, "structure_is_from": "the Materials Project"}, {"formula": "ScCu2Si2", "space_group": "I4/mmm", "share_of_atoms": 0.455, "formation_energy_eV_per_atom": -0.527, "structure_is_from": "the Materials Project"}], "energy_above_that_mixture_meV_per_atom": 37}, "notes_on_the_results": {"notes": ["The crystal lies 70 meV per atom above another structure of this formula, one from the Materials Project in space group Immm too but with its atoms arranged differently. That structure has a formation energy of −0.652 eV per atom and 14.9 Å³ per atom, and is listed with 11 atoms in its primitive cell. On its own mesh of k-points, that structure's gap is zero in r²SCAN.", "No lower state came from starting with parallel or opposed spins."]}, "run_times": {"relaxation_and_ground_state": ["The learned potential PET-MAD, first guess at the structure, which DFT may not use (11 atoms): 13 s on 4 vCPUs (AMD EPYC).", "r²SCAN single point, 6 runs (11 atoms): from 15 s (49 k-points, spin-polarised) to 30 s (200 k-points, spin-polarised, light settings) on 4 vCPUs (Intel Xeon), summing to 2.2 min.", "r²SCAN single point, 5 runs: from 10 s (11 atoms, 640 k-points) to 26 s (22 atoms, 100 k-points, spin-polarised, light settings) on 16 vCPUs (Intel Xeon), summing to 84 s.", "r²SCAN relaxation, 2 runs (11 atoms, 5 steps): 10 s (240 k-points) and 19 s (640 k-points) on 16 vCPUs (AMD EPYC).", "r²SCAN single point with band energies (11 atoms, 288 k-points, bands at 206 k-points): 9 s on 16 vCPUs (AMD EPYC).", "Together these used 42 vCPU-minutes."]}}